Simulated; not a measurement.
{"formula": "Cs2ZnMnF6", "space_group": "Fm-3m", "property": "relaxed structure and formation energy", "method": {"name": "r²SCAN+U (U = 1.7 eV on Mn)", "program": "dft", "known_error": "On oxides and halides with a U in our tests, it missed measured formation enthalpies by 0.03 eV per atom and volumes by 1% on average. Its competing phases and elements may have used any of our builds. Put on one zero, their energies agreed within 0.13 meV per atom in nine of ten, but about one magnetic run in fifty ended in another state."}, "notes": ["A learned potential took the relaxation's first steps, and DFT finished it. No distortion of lower symmetry was looked for, except any that an order of spins or orbitals brings, so the crystal may be unstable against one.", "The hull is built from a list of measured and predicted phases of these elements, in the same method. Most of those were relaxed by a learned potential and then loosely by DFT, which in a few left the potential's cell as it was.", "The energies of the metals with a U, and of O₂, F₂ and Cl₂, each have a shift that is fitted to measured formation enthalpies.", "In our tests on fluorides of Cr and Co, the method favoured the metal's higher valence by about 0.2 eV per metal atom, which bears on the energy above the hull.", "The formation energy is relative to bcc Cs, hcp Zn, Mn's fitted energy and F₂'s fitted energy.", "Its gap is called direct or indirect in the zone of the magnetic cell, which is twice as large as the crystal's primitive cell and folds its bands.", "In our tests on five chlorides and bromides, the gap in r²SCAN with a U was up to 1.5 eV too narrow. We have tested no fluoride, whose gap may be several eV too narrow.", "r²SCAN+U can choose the wrong magnetic order, or give one to a crystal that really has none."], "structure": {"cell": {"a": 8.544}, "sites": [["Cs", "8c", 0.25, 0.25, 0.25], ["Zn", "4a", 0, 0, 0], ["Mn", "4b", 0.5, 0.5, 0.5], ["F", "24e", 0.2449, 0, 0]], "relaxed_in": "r²SCAN+U (U = 1.7 eV on Mn)", "before_relaxation": {"source": "a calculated one from the Alexandria database", "space_group": "Fm-3m", "cell": {"a": 8.679}, "sites": [["Cs", "8c", 0.25, 0.25, 0.25], ["Zn", "4a", 0, 0, 0], ["Mn", "4b", 0.5, 0.5, 0.5], ["F", "24e", 0.2458, 0, 0]]}}, "values": {"formation_energy_eV_per_atom": -2.895, "energy_above_hull_meV_per_atom": 22, "band_gap_eV": 4.1, "gap_is_direct": true, "least_direct_gap_eV": 4.1, "density_g_per_cm3": 5.33, "volume_Å3_per_atom": 15.59, "magnetic_order": "antiferromagnetic", "kind_of_order_is_decided_in_this_method": true, "net_moment_μB_per_formula_unit": 0.0, "dimensions_of_bonding": 3, "is_polar": false, "nearest_neighbours_Å": {"Zn–F": 2.09, "Mn–F": 2.18, "Cs–F": 3.02}, "neighbours": {"Cs": "12 F at 3.02 Å [CsF₁₂ cuboctahedron]", "Zn": "6 F at 2.09 Å [ZnF₆ octahedron]", "Mn": "6 F at 2.18 Å [MnF₆ octahedron]", "F": "1 Zn at 2.09 Å, 1 Mn at 2.18 Å (Zn–F–Mn 180°) and 4 Cs at 3.02 Å"}, "shortest_distances_of_other_pairs_Å": {"Cs–Zn": 3.7, "Cs–Mn": 3.7}, "lowest_mixture_of_other_formulas": [{"formula": "Cs4Zn3MnF12", "space_group": "R-3m", "share_of_atoms": 0.667, "formation_energy_eV_per_atom": -2.865, "structure_is_from": "our own calculations"}, {"formula": "CsMnF3", "space_group": "P6_3/mmc", "share_of_atoms": 0.333, "formation_energy_eV_per_atom": -3.022, "structure_is_from": "the Materials Project"}], "energy_above_that_mixture_meV_per_atom": 22}, "notes_on_the_results": {"notes": ["Through its 6 F, Zn shares corners with 6 Mn. Through its 6 F, Mn shares corners with 6 Zn. That count leaves out Cs.", "Another structure of this formula, one built by analogy with a form of Cs₂NiMnF₆, in space group R3m, lies 22 meV per atom below the crystal. That structure has a formation energy of −2.917 eV per atom and 16.8 Å³ per atom, and is listed with 20 atoms in its primitive cell. On its own mesh of k-points, that structure's gap is 4.3 eV in r²SCAN+U (a full calculation may find another magnetic order, and a gap that differs by about 1 eV).", "Occupations of the d shells' natural orbitals, out of 1 for each spin, with U = 1.7 eV on Mn: Mn, majority 1.00 × 3, 0.99 × 2 and minority 0.06 × 2, 0.02 × 3."]}, "run_times": {"relaxation_and_ground_state": ["The learned potential PET-OMat, first guess at the structure, which DFT may not use (10 atoms): 7 s on 4 vCPUs (Intel Xeon).", "r²SCAN+U single point, 6 runs (spin-polarised): from 9 s (10 atoms, 4×4×4 k-mesh, light settings) to 30 s (20 atoms, 108 k-points) on 4 vCPUs (Intel Xeon), summing to 2.0 min.", "r²SCAN+U relaxation (10 atoms, 4×4×4 k-mesh, spin-polarised, 6 steps): 26 s on 4 vCPUs (Intel Xeon).", "r²SCAN+U single point with band energies, 2 runs (20 atoms, 108 k-points, spin-polarised): 18 s (bands at 19 k-points) and 21 s (bands at 65 k-points) on 16 vCPUs (Intel Xeon).", "Together these used 21 vCPU-minutes."]}}